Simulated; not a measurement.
{"material": "Ti₂Ga on Si(110)", "family": "metallic compounds on silicon and germanium", "design": {"semiconductor": "Si", "face": "(110)", "contact": "Ti2Ga"}, "name": "Ti₂Ga on Si(110)", "semiconductor": "Si", "semiconductor_face": "(110)", "contact": "Ti2Ga", "contact_structure": "relaxed from COD 1522382", "contact_space_group": "P6_3/mmc", "spin": "none, so any magnetic order is left out", "terminating_element": null, "segregated_element": null, "method": "Periodic cells of alternating semiconductor and contact, each with two interfaces and its own orientation of the contact, which takes the strain. The learned potential PET-MAD chose each cell's endings and arrangement. Our DFT code then relaxed all but the semiconductor's middle in r²SCAN (PAW, 480 eV). A barrier joins r²SCAN's Fermi level to the bulk's HSE06 band edges through the electrostatic potential in that middle, with spin–orbit coupling in the valence edge. It and the interface energy are means of the cell's two interfaces. The interface energy is against the bulk semiconductor and the strained contact, whose strain energy is the learned potential's, at the chemical potentials given, which are in the middle of any range that is left free, and against the pure element for any added atoms. That with no reservoir has each cell at the potentials that favour it least, of those that the two crystals allow. A relaxation has settled once its forces are under 0.12 eV/Å and the next step promises under 0.03 eV, or once they are under 0.35 eV/Å and two steps have gained under 0.03 eV.", "check_against_measurements": {"summary": "This method failed its comparison with measurements on such contacts. Against published barriers of 12 compound contacts on Si and Ge, half of them sputtered nitrides and most with one reading, it was 0.30 eV off (root mean square). The difference between two contacts was 0.36 eV off, which is worse than the 0.26 eV of predicting none, and had the right sign in only 7 of 18 pairs that differ by 0.2 eV or more. Three of the nitrides, including the worst miss, had an amorphous layer at the interface, which the calculation lacks, but it fails without them too. SiGe and interface energies are unchecked. So these values are this method's, and aren't known to be a real contact's.", "properties": {}}, "notes": ["every interface is clean and at 0 K; the search lets the outer 3 to 4 Å of each crystal mix, which for a reactive metal can take up most or all of the contact, as that may be only 11 Å thick", "the search is short and can miss the lowest arrangement, and the barriers have no image lowering or band bending", "the k-mesh is shifted to leave out the zone's centre, so states at a band's very edge aren't sampled; a negative barrier means that the Fermi level lies in the band, and its size is rough", "VASP supplied the band edges' small steps from the k-mesh to the true extrema, and the spin–orbit shift"], "caution": "Some of these results are doubtful; see the notes after them.", "electron_barrier_eV": 0.37, "hole_barrier_eV": 0.75, "hse06_band_gap_eV": 1.12, "interface_energy_J_per_m2": 0.33, "interface_energy_with_no_reservoir_J_per_m2": 0.63, "values_are": "means over the cells", "cells_without_a_result": 0, "barrier_standard_error_eV": 0.12, "barrier_standard_error_is": "from these cells' scatter", "chemical_potentials_against_the_elements_eV": {"Si": 0.0, "Ti": -0.35, "Ga": -0.69}, "cells": [{"contact_face": "(0001)", "contact_strains_percent": [-1.3, -3.3], "area_angstrom2": 83.7, "formula": "Ga25Si102Ti57", "electron_barrier_eV": 0.25, "hole_barrier_eV": 0.87, "interface_energy_J_per_m2": 0.36, "rough_electron_barriers_at_the_semiconductors_upper_and_lower_faces_from_the_field_in_its_middle_eV": [0.07, 0.42], "depth_of_the_deepest_atom_whose_bonding_differs_from_the_bulks_angstrom": 3.9, "k_mesh": [4, 4, 1], "largest_force_eV_per_angstrom": 0.092, "relaxation_settled": true, "thickest_mixed_layer_angstrom": 3.3, "contact_atoms": 82, "contact_atoms_over_3.6_angstrom_from_the_semiconductors": 47, "structure_from_the_learned_potential": {"lattice_angstrom": [[-7.693, 0.0, 0.0], [-3.846, -10.879, 0.0], [3.823, 2.083, 38.703]], "species": ["Ti", "Ti", "Ti", "Ti", "Ti", "Ga", "Ga", "Ga", "Ga", "Ti", "Ti", "Ga", "Si", "Ti", "Ti", "Ti", "Ti", "Ti", "Si", "Ti", "Si", "Ti", "Si", "Si", "Si", "Si", "Si", "Ti", "Si", "Si", "Si", "Si", "Si", "Si", "Si", "Si", "Si", "Si", "Si", "Si", "Si", "Si", "Si", "Si", "Si", "Si", "Si", "Si", "Si", "Si", "Si", "Si", "Si", "Si", "Si", "Si", "Si", "Si", "Si", "Si", "Si", "Si", "Si", "Si", "Si", "Si", "Si", "Si", "Si", "Si", "Si", "Si", "Si", "Si", "Si", "Si", "Si", "Si", "Si", "Si", "Si", "Si", "Si", "Si", "Si", "Si", "Si", "Si", "Si", "Si", "Si", "Si", "Si", "Si", "Si", "Si", "Si", "Si", "Si", "Si", "Si", "Si", "Si", "Si", "Si", "Si", "Si", "Si", "Si", "Si", "Si", "Si", "Si", "Si", "Si", "Si", "Ti", "Ti", "Si", "Si", "Si", "Ti", "Si", "Si", "Si", "Ti", "Ti", "Ti", "Ti", "Ti", "Ti", "Ti", "Ga", "Ga", "Ti", "Ti", "Ga", "Ga", "Ga", "Ti", "Ti", "Ti", "Ti", "Ti", "Ga", "Ga", "Ga", "Ga", "Ga", "Ti", "Ti", "Ti", "Ti", "Ti", "Ti", "Ti", "Ti", "Ti", "Ti", "Ga", "Ga", "Ga", "Ga", "Ga", "Ti", "Ti", "Ti", "Ti", "Ti", "Ti", "Ti", "Ti", "Ti", "Ti", "Ga", "Ga", "Ga", "Ga", "Ga", "Ti", "Ti", "Ti", "Ti", "Ti"], "cartesian_positions_angstrom": [[-5.094, -4.673, -15.285], [-8.851, -6.874, -15.262], [-1.214, -2.469, -15.245], [-5.18, -0.325, -15.168], [-5.136, -8.966, -15.146], [-2.194, -4.654, -14.247], [-2.743, -0.241, -14.113], [-7.446, -4.712, -14.101], [-6.352, -2.498, -14.004], [-0.143, -0.39, -13.94], [-3.783, -6.638, -13.96], [-10.344, -9.047, -13.849], [-6.298, -6.894, -13.856], [-7.774, -8.9, -13.679], [-3.784, -2.724, -13.504], [-5.053, -9.226, -12.353], [-8.615, -6.319, -12.374], [-4.968, -0.345, -12.289], [-3.071, -4.838, -12.056], [-8.579, -3.424, -11.98], [-2.216, -1.158, -11.991], [-5.676, -5.273, -11.9], [-5.946, -2.7, -11.551], [-9.167, -8.617, -11.489], [-7.573, -0.988, -11.459], [-6.773, -7.774, -11.453], [-3.446, -7.132, -11.424], [-3.638, -2.775, -10.564], [-7.66, -5.49, -9.945], [-3.75, -0.183, -9.706], [-5.87, -9.437, -9.684], [-3.734, -5.484, -9.594], [-1.763, -4.062, -9.537], [-5.73, -4.1, -9.523], [-3.877, -10.734, -9.478], [-9.493, -9.681, -9.463], [-7.656, -6.717, -7.83], [-3.846, -1.417, -7.699], [-7.732, -1.332, -7.653], [-5.783, -8.125, -7.738], [-1.914, -2.735, -7.624], [-9.533, -8.124, -7.7], [-5.815, -2.713, -7.639], [-3.822, -6.834, -7.67], [-9.592, -9.498, -5.78], [-5.776, -9.497, -5.798], [-5.775, -4.102, -5.746], [-1.921, -4.109, -5.735], [-7.692, -5.455, -5.811], [-3.845, -5.45, -5.764], [-3.84, 0.0, -5.785], [0.007, 0.033, -5.748], [-7.693, -6.8, -3.846], [-3.846, -6.8, -3.846], [-3.846, -1.36, -3.846], [-7.693, -1.36, -3.846], [-5.77, -2.72, -3.846], [-1.923, -2.72, -3.846], [-5.77, -8.159, -3.846], [-9.616, -8.159, -3.846], [-5.77, -4.08, -1.923], [-1.923, -4.08, -1.923], [-5.77, -9.519, -1.923], [-9.616, -9.519, -1.923], [-3.846, 0.0, -1.923], [0.0, 0.0, -1.923], [-3.846, -5.44, -1.923], [-7.693, -5.44, -1.923], [-3.846, -1.36, 0.0], [-7.693, -1.36, 0.0], [-3.846, -6.8, 0.0], [-7.693, -6.8, 0.0], [-5.77, -8.159, 0.0], [-9.616, -8.159, 0.0], [-1.923, -2.72, 0.0], [-5.77, -2.72, 0.0], [-5.77, -9.519, 1.923], [-9.616, -9.519, 1.923], [-1.923, -4.08, 1.923], [-5.77, -4.08, 1.923], [-3.846, -5.44, 1.923], [-7.693, -5.44, 1.923], [0.0, 0.0, 1.923], [-3.846, 0.0, 1.923], [-3.846, -6.8, 3.846], [-7.693, -6.8, 3.846], [-7.693, -1.36, 3.846], [-3.846, -1.36, 3.846], [-1.923, -2.72, 3.846], [-5.77, -2.72, 3.846], [-9.616, -8.159, 3.846], [-5.77, -8.159, 3.846], [-1.961, -4.094, 5.758], [-5.77, -4.089, 5.767], [-9.598, -9.518, 5.788], [-5.764, -9.509, 5.788], [0.003, 0.008, 5.745], [-3.832, -0.007, 5.799], [-7.714, -5.412, 5.745], [-3.862, -5.444, 5.751], [-7.723, -1.448, 7.576], [-7.674, -6.774, 7.652], [-9.618, -8.094, 7.69], [-5.75, -8.099, 7.694], [-3.844, -6.718, 7.709], [-3.876, -1.396, 7.732], [-1.945, -2.778, 7.706], [-5.784, -2.753, 7.708], [-0.129, 0.012, 9.336], [-9.733, -9.66, 9.472], [-5.726, -9.413, 9.639], [-3.761, -0.004, 9.642], [-7.613, -5.519, 9.644], [-3.739, -5.363, 9.646], [-5.746, -4.037, 9.691], [-1.702, -4.007, 9.714], [-7.878, -8.136, 10.097], [-3.6, -2.509, 10.522], [-4.273, -6.967, 11.316], [-7.527, -0.716, 11.478], [-10.027, -8.372, 11.548], [-9.495, -5.867, 11.571], [-5.9, -2.402, 11.57], [-6.888, -6.528, 11.794], [-2.3, -0.818, 11.862], [-4.925, 0.026, 12.022], [-8.666, -3.025, 12.156], [-5.446, -9.039, 12.224], [-5.011, -4.717, 12.374], [-8.114, -8.288, 13.284], [-3.804, -2.283, 13.464], [-3.441, -6.981, 13.735], [-2.6, -4.564, 13.789], [-10.457, -9.448, 13.759], [-7.718, -5.078, 13.817], [-0.492, -0.6, 13.902], [-6.471, -2.763, 13.934], [-6.873, -10.595, 13.962], [-6.002, -6.944, 14.05], [-5.286, -0.423, 15.084], [-5.018, -4.728, 15.149], [-5.076, -9.087, 15.151], [-1.277, -2.711, 15.18], [-8.972, -6.865, 15.362], [-3.873, -2.561, 16.444], [-7.72, -0.411, 16.592], [-7.695, -9.124, 16.387], [-3.842, -6.916, 16.55], [-7.663, -4.759, 16.6], [-6.413, -2.581, 16.595], [-2.554, -0.433, 16.538], [-10.259, -9.099, 16.538], [-6.394, -6.928, 16.679], [-2.531, -4.732, 16.606], [-5.095, -4.748, 17.93], [-1.287, -2.581, 17.939], [-5.125, -0.377, 17.875], [-5.137, -9.11, 17.929], [-8.96, -6.954, 17.941], [-6.389, -2.572, 19.266], [-2.55, -0.391, 19.274], [-10.246, -9.114, 19.288], [-6.39, -6.932, 19.372], [-2.546, -4.755, 19.33], [-3.848, -2.567, 19.233], [-7.699, -0.406, 19.344], [-7.7, -9.104, 19.306], [-3.845, -6.938, 19.323], [-7.686, -4.752, 19.333], [-5.095, -4.766, 20.71], [-1.292, -2.573, 20.693], [-5.113, -0.395, 20.681], [-5.129, -9.104, 20.719], [-8.982, -6.925, 20.708], [-3.859, -2.59, 21.95], [-7.692, -0.375, 22.164], [-7.705, -9.093, 22.046], [-3.869, -6.942, 22.109], [-7.664, -4.753, 22.046], [-6.43, -2.556, 21.915], [-2.551, -0.395, 21.994], [-10.237, -9.094, 22.0], [-6.412, -6.928, 22.14], [-2.516, -4.772, 22.092]]}, "structure_relaxed_in_r2scan": {"lattice_angstrom": [[-7.693, 0.0, 0.0], [-3.846, -10.879, 0.0], [3.844, 2.082, 38.751]], "species": ["Ti", "Ti", "Ti", "Ti", "Ti", "Ga", "Ga", "Ga", "Ga", "Ti", "Ti", "Ga", "Si", "Ti", "Ti", "Ti", "Ti", "Ti", "Si", "Ti", "Si", "Ti", "Si", "Si", "Si", "Si", "Si", "Ti", "Si", "Si", "Si", "Si", "Si", "Si", "Si", "Si", "Si", "Si", "Si", "Si", "Si", "Si", "Si", "Si", "Si", "Si", "Si", "Si", "Si", "Si", "Si", "Si", "Si", "Si", "Si", "Si", "Si", "Si", "Si", "Si", "Si", "Si", "Si", "Si", "Si", "Si", "Si", "Si", "Si", "Si", "Si", "Si", "Si", "Si", "Si", "Si", "Si", "Si", "Si", "Si", "Si", "Si", "Si", "Si", "Si", "Si", "Si", "Si", "Si", "Si", "Si", "Si", "Si", "Si", "Si", "Si", "Si", "Si", "Si", "Si", "Si", "Si", "Si", "Si", "Si", "Si", "Si", "Si", "Si", "Si", "Si", "Si", "Si", "Si", "Si", "Si", "Ti", "Ti", "Si", "Si", "Si", "Ti", "Si", "Si", "Si", "Ti", "Ti", "Ti", "Ti", "Ti", "Ti", "Ti", "Ga", "Ga", "Ti", "Ti", "Ga", "Ga", "Ga", "Ti", "Ti", "Ti", "Ti", "Ti", "Ga", "Ga", "Ga", "Ga", "Ga", "Ti", "Ti", "Ti", "Ti", "Ti", "Ti", "Ti", "Ti", "Ti", "Ti", "Ga", "Ga", "Ga", "Ga", "Ga", "Ti", "Ti", "Ti", "Ti", "Ti", "Ti", "Ti", "Ti", "Ti", "Ti", "Ga", "Ga", "Ga", "Ga", "Ga", "Ti", "Ti", "Ti", "Ti", "Ti"], "cartesian_positions_angstrom": [[-5.055, -4.66, -15.302], [-8.888, -6.883, -15.292], [-1.245, -2.452, -15.271], [-5.218, -0.343, -15.18], [-5.191, -8.965, -15.187], [-2.223, -4.642, -14.274], [-2.791, -0.2, -14.1], [-7.468, -4.72, -14.17], [-6.383, -2.515, -14.018], [-0.188, -0.41, -13.86], [-3.827, -6.647, -13.955], [-10.409, -9.06, -13.874], [-6.342, -6.905, -13.871], [-7.847, -8.885, -13.668], [-3.8, -2.674, -13.503], [-5.117, -9.113, -12.385], [-8.677, -6.295, -12.409], [-5.069, -0.332, -12.308], [-3.118, -4.824, -12.095], [-8.591, -3.423, -12.006], [-2.203, -1.174, -12.004], [-5.688, -5.272, -11.908], [-5.948, -2.703, -11.582], [-9.157, -8.599, -11.474], [-7.564, -1.027, -11.423], [-6.831, -7.693, -11.464], [-3.439, -7.16, -11.416], [-3.623, -2.785, -10.589], [-7.664, -5.535, -9.964], [-3.716, -0.182, -9.736], [-5.791, -9.465, -9.722], [-3.731, -5.495, -9.622], [-1.775, -4.092, -9.526], [-5.737, -4.108, -9.541], [-3.843, -10.78, -9.434], [-9.469, -9.681, -9.44], [-7.638, -6.719, -7.83], [-3.813, -1.416, -7.71], [-7.694, -1.367, -7.62], [-5.774, -8.152, -7.76], [-1.889, -2.756, -7.614], [-9.528, -8.115, -7.692], [-5.772, -2.734, -7.642], [-3.824, -6.827, -7.68], [-9.582, -9.498, -5.777], [-5.769, -9.497, -5.804], [-5.762, -4.109, -5.743], [-1.908, -4.113, -5.726], [-7.68, -5.459, -5.811], [-3.835, -5.457, -5.765], [-3.832, -0.006, -5.792], [0.018, 0.029, -5.745], [-7.693, -6.8, -3.846], [-3.846, -6.8, -3.846], [-3.846, -1.36, -3.846], [-7.693, -1.36, -3.846], [-5.77, -2.72, -3.846], [-1.923, -2.72, -3.846], [-5.77, -8.159, -3.846], [-9.616, -8.159, -3.846], [-5.77, -4.08, -1.923], [-1.923, -4.08, -1.923], [-5.77, -9.519, -1.923], [-9.616, -9.519, -1.923], [-3.846, 0.0, -1.923], [0.0, 0.0, -1.923], [-3.846, -5.44, -1.923], [-7.693, -5.44, -1.923], [-3.846, -1.36, 0.0], [-7.693, -1.36, 0.0], [-3.846, -6.8, 0.0], [-7.693, -6.8, 0.0], [-5.77, -8.159, 0.0], [-9.616, -8.159, 0.0], [-1.923, -2.72, 0.0], [-5.77, -2.72, 0.0], [-5.77, -9.519, 1.923], [-9.616, -9.519, 1.923], [-1.923, -4.08, 1.923], [-5.77, -4.08, 1.923], [-3.846, -5.44, 1.923], [-7.693, -5.44, 1.923], [0.0, 0.0, 1.923], [-3.846, 0.0, 1.923], [-3.846, -6.8, 3.846], [-7.693, -6.8, 3.846], [-7.693, -1.36, 3.846], [-3.846, -1.36, 3.846], [-1.923, -2.72, 3.846], [-5.77, -2.72, 3.846], [-9.616, -8.159, 3.846], [-5.77, -8.159, 3.846], [-1.962, -4.092, 5.76], [-5.766, -4.08, 5.764], [-9.604, -9.502, 5.796], [-5.768, -9.496, 5.8], [0.002, 0.014, 5.744], [-3.834, 0.006, 5.781], [-7.704, -5.401, 5.732], [-3.866, -5.449, 5.751], [-7.718, -1.452, 7.568], [-7.678, -6.745, 7.633], [-9.624, -8.058, 7.68], [-5.774, -8.118, 7.732], [-3.868, -6.711, 7.722], [-3.874, -1.353, 7.716], [-1.956, -2.765, 7.699], [-5.762, -2.743, 7.701], [-0.109, 0.004, 9.336], [-9.737, -9.626, 9.457], [-5.746, -9.477, 9.682], [-3.819, 0.004, 9.651], [-7.61, -5.528, 9.649], [-3.765, -5.361, 9.67], [-5.777, -3.988, 9.714], [-1.704, -4.018, 9.693], [-7.875, -8.111, 10.097], [-3.568, -2.472, 10.546], [-4.273, -6.97, 11.339], [-7.506, -0.699, 11.48], [-10.015, -8.359, 11.555], [-9.521, -5.854, 11.57], [-5.896, -2.399, 11.571], [-6.89, -6.514, 11.81], [-2.253, -0.814, 11.88], [-4.937, -0.018, 12.061], [-8.636, -3.019, 12.167], [-5.416, -9.073, 12.24], [-5.022, -4.719, 12.384], [-8.093, -8.298, 13.262], [-3.803, -2.292, 13.414], [-3.396, -6.972, 13.748], [-2.608, -4.55, 13.79], [-10.457, -9.459, 13.766], [-7.755, -5.094, 13.855], [-0.48, -0.621, 13.9], [-6.478, -2.777, 13.938], [-6.861, -10.609, 13.969], [-5.978, -6.946, 14.049], [-5.259, -0.448, 15.094], [-5.014, -4.704, 15.158], [-5.089, -9.111, 15.172], [-1.277, -2.686, 15.209], [-8.957, -6.897, 15.383], [-3.852, -2.57, 16.478], [-7.712, -0.422, 16.603], [-7.692, -9.129, 16.426], [-3.844, -6.926, 16.56], [-7.659, -4.76, 16.604], [-6.395, -2.589, 16.617], [-2.546, -0.425, 16.543], [-10.265, -9.107, 16.555], [-6.389, -6.924, 16.669], [-2.524, -4.756, 16.626], [-5.096, -4.764, 17.941], [-1.272, -2.593, 17.936], [-5.126, -0.376, 17.886], [-5.126, -9.107, 17.941], [-8.965, -6.959, 17.929], [-6.384, -2.574, 19.283], [-2.551, -0.396, 19.281], [-10.248, -9.12, 19.307], [-6.388, -6.942, 19.379], [-2.543, -4.757, 19.348], [-3.845, -2.567, 19.273], [-7.696, -0.41, 19.356], [-7.701, -9.108, 19.299], [-3.842, -6.94, 19.343], [-7.678, -4.759, 19.335], [-5.095, -4.77, 20.726], [-1.281, -2.576, 20.701], [-5.108, -0.401, 20.706], [-5.135, -9.121, 20.729], [-8.978, -6.926, 20.748], [-3.855, -2.591, 21.97], [-7.693, -0.388, 22.179], [-7.711, -9.095, 22.086], [-3.862, -6.952, 22.135], [-7.668, -4.767, 22.066], [-6.418, -2.575, 21.924], [-2.554, -0.406, 21.992], [-10.243, -9.109, 22.02], [-6.402, -6.939, 22.135], [-2.522, -4.765, 22.108]]}}, {"contact_face": "(10-11)", "contact_strains_percent": [-1.3, -6.3], "area_angstrom2": 83.7, "formula": "Ga24Si101Ti59", "electron_barrier_eV": 0.49, "hole_barrier_eV": 0.63, "interface_energy_J_per_m2": 0.3, "depth_of_the_deepest_atom_whose_bonding_differs_from_the_bulks_angstrom": 3.9, "k_mesh": [4, 2, 1], "largest_force_eV_per_angstrom": 0.064, "relaxation_settled": true, "thickest_mixed_layer_angstrom": 2.8, "contact_atoms": 83, "contact_atoms_over_3.6_angstrom_from_the_semiconductors": 45, "structure_from_the_learned_potential": {"lattice_angstrom": [[3.846, 5.44, 0.0], [-11.539, 5.44, 0.0], [5.328, -0.141, 38.622]], "species": ["Ti", "Ti", "Ti", "Ga", "Ga", "Ti", "Ti", "Ti", "Ga", "Ga", "Ga", "Ga", "Si", "Ti", "Ti", "Ti", "Ti", "Si", "Ti", "Ti", "Si", "Si", "Si", "Si", "Ti", "Ti", "Si", "Si", "Si", "Si", "Si", "Si", "Ti", "Si", "Si", "Si", "Si", "Si", "Si", "Si", "Si", "Si", "Si", "Si", "Si", "Si", "Si", "Si", "Si", "Si", "Si", "Si", "Si", "Si", "Si", "Si", "Si", "Si", "Si", "Si", "Si", "Si", "Si", "Si", "Si", "Si", "Si", "Si", "Si", "Si", "Si", "Si", "Si", "Si", "Si", "Si", "Si", "Si", "Si", "Si", "Si", "Si", "Si", "Si", "Si", "Si", "Si", "Si", "Si", "Si", "Si", "Si", "Si", "Si", "Si", "Si", "Si", "Si", "Si", "Si", "Si", "Si", "Si", "Si", "Si", "Si", "Si", "Si", "Si", "Si", "Si", "Si", "Si", "Si", "Si", "Si", "Ti", "Ti", "Ti", "Si", "Si", "Si", "Si", "Si", "Ti", "Ti", "Ti", "Ti", "Ti", "Ti", "Ti", "Ti", "Si", "Ga", "Ga", "Ti", "Ga", "Ga", "Ti", "Ti", "Ga", "Ga", "Ti", "Ti", "Ti", "Ti", "Ti", "Ti", "Ti", "Ti", "Ti", "Ga", "Ga", "Ga", "Ti", "Ti", "Ti", "Ga", "Ga", "Ga", "Ti", "Ti", "Ti", "Ti", "Ti", "Ti", "Ti", "Ti", "Ti", "Ga", "Ga", "Ga", "Ti", "Ti", "Ti", "Ga", "Ga", "Ga", "Ti", "Ti", "Ti", "Ti", "Ti", "Ti"], "cartesian_positions_angstrom": [[-6.519, 4.528, -15.067], [-9.166, 8.262, -15.038], [0.024, 6.258, -14.872], [-1.918, 7.749, -13.965], [-8.348, 5.996, -13.941], [0.526, 1.232, -13.823], [-2.118, 4.982, -13.692], [-4.647, 8.504, -13.617], [0.501, 3.998, -13.551], [-7.262, 9.279, -13.45], [-4.756, 5.72, -13.461], [-2.092, 2.251, -13.328], [-6.72, 4.288, -12.392], [2.459, 5.346, -12.24], [-9.29, 7.892, -12.206], [-6.608, 6.975, -11.972], [-4.171, 3.497, -11.986], [-0.214, 6.124, -12.039], [-9.532, 5.224, -11.62], [-3.063, 6.71, -11.637], [-0.059, 2.007, -11.446], [-1.8, 4.343, -11.142], [-4.676, 8.528, -10.959], [-7.678, 9.076, -10.856], [-2.327, 1.867, -10.375], [0.822, 4.219, -10.329], [-6.005, 3.27, -10.188], [-7.517, 5.19, -9.835], [-9.709, 6.964, -9.784], [-3.78, 5.018, -9.75], [-0.332, 0.185, -9.626], [-5.486, 6.709, -9.606], [-1.207, 6.386, -9.597], [1.04, 5.987, -8.396], [-7.696, 9.502, -7.797], [-1.979, 2.71, -7.748], [-9.596, 8.108, -7.731], [-5.7, 8.18, -7.744], [-7.64, 4.141, -7.668], [-0.015, 4.007, -7.685], [-5.729, 2.734, -7.714], [-3.822, 4.101, -7.602], [-5.763, 6.845, -5.783], [-1.902, 6.812, -5.781], [-9.634, 6.772, -5.774], [-1.911, 1.34, -5.806], [-7.681, 5.475, -5.753], [-3.837, 5.496, -5.739], [-11.544, 5.394, -5.812], [0.002, 5.424, -5.771], [-7.693, 4.08, -3.846], [-3.846, 4.08, -3.846], [-7.693, 9.519, -3.846], [0.0, 4.08, -3.846], [-5.77, 8.159, -3.846], [-5.77, 2.72, -3.846], [-9.616, 8.159, -3.846], [-1.923, 2.72, -3.846], [-5.77, 6.8, -1.923], [-1.923, 6.8, -1.923], [-9.616, 6.8, -1.923], [-1.923, 1.36, -1.923], [-7.693, 5.44, -1.923], [-3.846, 5.44, -1.923], [-11.539, 5.44, -1.923], [0.0, 5.44, -1.923], [-7.693, 4.08, 0.0], [-3.846, 4.08, 0.0], [-7.693, 9.519, 0.0], [0.0, 4.08, 0.0], [-5.77, 8.159, 0.0], [-5.77, 2.72, 0.0], [-9.616, 8.159, 0.0], [-1.923, 2.72, 0.0], [-5.77, 6.8, 1.923], [-1.923, 6.8, 1.923], [-9.616, 6.8, 1.923], [-1.923, 1.36, 1.923], [-7.693, 5.44, 1.923], [-3.846, 5.44, 1.923], [-11.539, 5.44, 1.923], [0.0, 5.44, 1.923], [-7.693, 4.08, 3.846], [-3.846, 4.08, 3.846], [-7.693, 9.519, 3.846], [0.0, 4.08, 3.846], [-5.77, 8.159, 3.846], [-5.77, 2.72, 3.846], [-9.616, 8.159, 3.846], [-1.923, 2.72, 3.846], [-5.775, 6.808, 5.785], [-1.922, 6.758, 5.733], [-9.624, 6.804, 5.773], [-1.93, 1.372, 5.782], [-7.699, 5.458, 5.723], [-3.864, 5.422, 5.804], [-11.551, 5.447, 5.776], [0.014, 5.419, 5.792], [-7.703, 4.053, 7.577], [-5.776, 2.721, 7.599], [1.943, 2.729, 7.704], [0.001, 4.049, 7.736], [-5.78, 8.18, 7.717], [-7.689, 9.545, 7.721], [-3.852, 4.072, 7.761], [-1.939, 2.706, 7.73], [-7.665, 5.431, 9.433], [-1.992, 6.758, 9.454], [-0.015, 5.461, 9.626], [-9.594, 6.811, 9.637], [-0.033, 0.05, 9.646], [-5.773, 6.821, 9.652], [-3.96, 5.338, 9.78], [-1.932, 1.493, 9.757], [-7.01, 4.301, 11.377], [-5.489, 2.545, 11.408], [-9.494, 4.611, 11.438], [-0.311, 2.548, 11.614], [-2.177, 5.455, 11.704], [-9.098, 7.383, 11.873], [0.339, 5.126, 11.989], [-5.754, 7.243, 12.008], [3.412, 5.067, 12.009], [-2.843, 3.058, 12.302], [-4.76, 4.777, 12.521], [-7.276, 8.609, 13.36], [-3.622, 8.081, 13.294], [-1.785, 1.093, 13.455], [-7.535, 5.706, 13.393], [-0.763, 6.977, 13.538], [1.518, 3.664, 13.616], [-10.287, 6.192, 13.739], [-1.119, 4.17, 13.77], [-3.014, 5.831, 14.614], [-5.388, 9.501, 14.888], [-5.635, 6.717, 14.858], [-0.266, 2.275, 15.179], [-5.737, 3.901, 14.922], [-3.072, 3.029, 15.104], [3.34, 4.89, 15.392], [-8.368, 7.456, 15.411], [0.649, 5.673, 15.492], [-7.482, 5.222, 16.442], [-1.271, 7.229, 16.436], [1.428, 3.474, 16.692], [-10.266, 6.048, 16.86], [-1.405, 4.366, 16.613], [-3.926, 7.831, 16.594], [-6.602, 8.643, 17.017], [-1.501, 1.456, 17.18], [-4.174, 5.028, 16.853], [3.116, 4.657, 18.244], [-3.389, 2.899, 18.125], [-5.906, 6.436, 18.155], [0.314, 5.469, 18.386], [-6.076, 3.63, 18.43], [-8.608, 7.249, 18.426], [-8.752, 4.439, 18.624], [0.216, 2.629, 18.775], [-2.412, 6.235, 18.555], [-10.585, 5.845, 19.84], [-1.667, 4.056, 19.766], [-4.222, 7.656, 19.752], [-1.797, 1.224, 20.094], [-4.387, 4.827, 20.034], [-6.926, 8.448, 20.052], [1.912, 3.826, 20.366], [-0.711, 7.425, 20.267], [-7.105, 5.62, 20.313], [0.014, 5.226, 21.419], [-6.389, 3.39, 21.428], [-8.94, 7.034, 21.517], [-2.7, 6.033, 21.689], [-9.082, 4.222, 21.654], [-0.094, 2.408, 21.754], [3.612, 5.048, 21.996], [-2.844, 3.188, 21.897], [-5.406, 6.821, 21.913], [-2.142, 0.988, 23.043], [-4.667, 4.578, 23.035], [-7.212, 8.284, 23.066], [-1.031, 7.211, 23.348], [-7.394, 5.411, 23.401], [1.582, 3.565, 23.38]]}, "structure_relaxed_in_r2scan": {"lattice_angstrom": [[3.846, 5.44, 0.0], [-11.539, 5.44, 0.0], [5.379, -0.115, 38.604]], "species": ["Ti", "Ti", "Ti", "Ga", "Ga", "Ti", "Ti", "Ti", "Ga", "Ga", "Ga", "Ga", "Si", "Ti", "Ti", "Ti", "Ti", "Si", "Ti", "Ti", "Si", "Si", "Si", "Si", "Ti", "Ti", "Si", "Si", "Si", "Si", "Si", "Si", "Ti", "Si", "Si", "Si", "Si", "Si", "Si", "Si", "Si", "Si", "Si", "Si", "Si", "Si", "Si", "Si", "Si", "Si", "Si", "Si", "Si", "Si", "Si", "Si", "Si", "Si", "Si", "Si", "Si", "Si", "Si", "Si", "Si", "Si", "Si", "Si", "Si", "Si", "Si", "Si", "Si", "Si", "Si", "Si", "Si", "Si", "Si", "Si", "Si", "Si", "Si", "Si", "Si", "Si", "Si", "Si", "Si", "Si", "Si", "Si", "Si", "Si", "Si", "Si", "Si", "Si", "Si", "Si", "Si", "Si", "Si", "Si", "Si", "Si", "Si", "Si", "Si", "Si", "Si", "Si", "Si", "Si", "Si", "Si", "Ti", "Ti", "Ti", "Si", "Si", "Si", "Si", "Si", "Ti", "Ti", "Ti", "Ti", "Ti", "Ti", "Ti", "Ti", "Si", "Ga", "Ga", "Ti", "Ga", "Ga", "Ti", "Ti", "Ga", "Ga", "Ti", "Ti", "Ti", "Ti", "Ti", "Ti", "Ti", "Ti", "Ti", "Ga", "Ga", "Ga", "Ti", "Ti", "Ti", "Ga", "Ga", "Ga", "Ti", "Ti", "Ti", "Ti", "Ti", "Ti", "Ti", "Ti", "Ti", "Ga", "Ga", "Ga", "Ti", "Ti", "Ti", "Ga", "Ga", "Ga", "Ti", "Ti", "Ti", "Ti", "Ti", "Ti"], "cartesian_positions_angstrom": [[-6.578, 4.527, -15.067], [-9.222, 8.284, -15.062], [-0.002, 6.257, -14.867], [-1.924, 7.754, -14.004], [-8.398, 6.031, -13.957], [0.47, 1.242, -13.845], [-2.143, 4.986, -13.679], [-4.676, 8.471, -13.643], [0.462, 4.002, -13.531], [-7.279, 9.297, -13.457], [-4.8, 5.693, -13.471], [-2.137, 2.259, -13.317], [-6.747, 4.26, -12.416], [2.427, 5.347, -12.214], [-9.32, 7.919, -12.207], [-6.654, 6.929, -11.952], [-4.202, 3.465, -11.975], [-0.24, 6.126, -12.042], [-9.533, 5.222, -11.609], [-3.106, 6.707, -11.67], [-0.066, 2.01, -11.44], [-1.856, 4.315, -11.102], [-4.722, 8.504, -10.966], [-7.642, 9.077, -10.9], [-2.317, 1.833, -10.37], [0.749, 4.224, -10.314], [-6.058, 3.256, -10.218], [-7.544, 5.145, -9.854], [-9.706, 6.956, -9.8], [-3.846, 4.979, -9.787], [-0.29, 0.165, -9.648], [-5.503, 6.696, -9.59], [-1.28, 6.431, -9.632], [0.851, 5.986, -8.413], [-7.679, 9.52, -7.789], [-1.967, 2.673, -7.789], [-9.546, 8.07, -7.726], [-5.684, 8.188, -7.74], [-7.618, 4.155, -7.665], [0.015, 3.949, -7.651], [-5.714, 2.733, -7.691], [-3.795, 4.104, -7.612], [-5.756, 6.846, -5.781], [-1.898, 6.803, -5.762], [-9.62, 6.761, -5.764], [-1.915, 1.362, -5.805], [-7.67, 5.469, -5.744], [-3.831, 5.489, -5.743], [-11.547, 5.401, -5.804], [0.012, 5.411, -5.769], [-7.693, 4.08, -3.846], [-3.846, 4.08, -3.846], [-7.693, 9.519, -3.846], [0.0, 4.08, -3.846], [-5.77, 8.159, -3.846], [-5.77, 2.72, -3.846], [-9.616, 8.159, -3.846], [-1.923, 2.72, -3.846], [-5.77, 6.8, -1.923], [-1.923, 6.8, -1.923], [-9.616, 6.8, -1.923], [-1.923, 1.36, -1.923], [-7.693, 5.44, -1.923], [-3.846, 5.44, -1.923], [-11.539, 5.44, -1.923], [0.0, 5.44, -1.923], [-7.693, 4.08, 0.0], [-3.846, 4.08, 0.0], [-7.693, 9.519, 0.0], [0.0, 4.08, 0.0], [-5.77, 8.159, 0.0], [-5.77, 2.72, 0.0], [-9.616, 8.159, 0.0], [-1.923, 2.72, 0.0], [-5.77, 6.8, 1.923], [-1.923, 6.8, 1.923], [-9.616, 6.8, 1.923], [-1.923, 1.36, 1.923], [-7.693, 5.44, 1.923], [-3.846, 5.44, 1.923], [-11.539, 5.44, 1.923], [0.0, 5.44, 1.923], [-7.693, 4.08, 3.846], [-3.846, 4.08, 3.846], [-7.693, 9.519, 3.846], [0.0, 4.08, 3.846], [-5.77, 8.159, 3.846], [-5.77, 2.72, 3.846], [-9.616, 8.159, 3.846], [-1.923, 2.72, 3.846], [-5.771, 6.803, 5.774], [-1.925, 6.761, 5.743], [-9.618, 6.809, 5.778], [-1.938, 1.374, 5.777], [-7.696, 5.457, 5.722], [-3.86, 5.412, 5.814], [-11.555, 5.46, 5.776], [0.006, 5.415, 5.798], [-7.708, 4.046, 7.571], [-5.772, 2.72, 7.614], [1.948, 2.739, 7.708], [-0.004, 4.044, 7.743], [-5.8, 8.19, 7.682], [-7.691, 9.573, 7.726], [-3.851, 4.072, 7.786], [-1.942, 2.695, 7.723], [-7.698, 5.428, 9.419], [-2.024, 6.724, 9.446], [-0.027, 5.444, 9.645], [-9.602, 6.842, 9.651], [-0.034, 0.018, 9.706], [-5.807, 6.837, 9.598], [-4.016, 5.349, 9.787], [-1.939, 1.483, 9.746], [-7.034, 4.298, 11.369], [-5.576, 2.529, 11.419], [-9.524, 4.634, 11.49], [-0.26, 2.383, 11.595], [-2.295, 5.499, 11.776], [-9.051, 7.373, 11.892], [0.282, 5.103, 11.998], [-5.73, 7.198, 11.978], [3.425, 5.045, 12.121], [-2.863, 3.017, 12.266], [-4.778, 4.729, 12.555], [-7.259, 8.544, 13.384], [-3.628, 8.076, 13.285], [-1.809, 1.116, 13.448], [-7.458, 5.689, 13.422], [-0.76, 6.953, 13.553], [1.506, 3.68, 13.622], [-10.219, 6.217, 13.759], [-1.135, 4.075, 13.684], [-2.993, 5.843, 14.62], [-5.379, 9.481, 14.871], [-5.626, 6.678, 14.94], [-0.25, 2.256, 15.176], [-5.752, 3.881, 14.971], [-3.074, 3.068, 15.112], [3.345, 4.894, 15.356], [-8.362, 7.445, 15.434], [0.662, 5.686, 15.501], [-7.499, 5.214, 16.466], [-1.252, 7.213, 16.447], [1.444, 3.486, 16.664], [-10.263, 6.039, 16.864], [-1.379, 4.379, 16.59], [-3.911, 7.848, 16.621], [-6.613, 8.67, 17.014], [-1.491, 1.462, 17.174], [-4.127, 5.07, 16.864], [3.107, 4.663, 18.238], [-3.37, 2.909, 18.11], [-5.901, 6.45, 18.128], [0.326, 5.483, 18.407], [-6.057, 3.634, 18.424], [-8.609, 7.248, 18.423], [-8.75, 4.434, 18.635], [0.217, 2.654, 18.761], [-2.392, 6.241, 18.565], [-10.586, 5.863, 19.812], [-1.666, 4.066, 19.763], [-4.212, 7.647, 19.741], [-1.796, 1.24, 20.079], [-4.393, 4.835, 19.989], [-6.916, 8.476, 20.066], [1.913, 3.836, 20.368], [-0.693, 7.444, 20.253], [-7.088, 5.638, 20.302], [0.016, 5.246, 21.405], [-6.376, 3.405, 21.389], [-8.933, 7.045, 21.496], [-2.689, 6.074, 21.667], [-9.088, 4.208, 21.6], [-0.103, 2.43, 21.69], [3.637, 5.072, 21.977], [-2.839, 3.198, 21.892], [-5.409, 6.845, 21.902], [-2.128, 0.992, 23.025], [-4.669, 4.591, 22.981], [-7.217, 8.304, 23.055], [-1.024, 7.222, 23.325], [-7.367, 5.433, 23.417], [1.6, 3.6, 23.332]]}}], "notes_on_the_results": {"notes": ["at electron barriers under 0.11 eV the Fermi level is inside r²SCAN's own conduction band, whose electrons may hold the barrier up", "in all of its cells the two crystals have mixed, so the interface isn't abrupt: the barrier there is that of the mixed layer found, and not of the contact's own crystal and face, and the interface energy includes the heat of that reaction, as far as this thin cell and short search let it go", "the search could add or remove atoms at the chemical potentials given, as if from a reservoir, and the interface energy includes what that gained; had the two crystals been their only source, with pure elements left over, the same cells would give 0.63 J/m², or less if those elements reacted in turn"]}, "run_times": ["structure search with the learned potential PET-MAD, 2 runs (184 atoms): 864 to 1,207 s each on 16 vCPUs (AMD EPYC).", "r²SCAN relaxation in our DFT code, 2 runs (184 atoms): 185 to 196 s each on 16 vCPUs (AMD EPYC).", "r²SCAN single point in our DFT code (184 atoms): 4,493 s on 16 vCPUs (Intel Xeon).", "r²SCAN single point in our DFT code (184 atoms): 434 s on 16 vCPUs (Intel Xeon)."]}